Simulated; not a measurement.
{"property": "migration barrier of a dopant or an impurity", "host": "ZnTe", "host_structure": "zinc-blende", "guest": "P", "defect": "interstitial P", "charge": 1, "unpaired_electrons": 0, "choice_of_charge": "A rough first look in r²SCAN tried the charges +3, +1, 0 and −1. This one was taken as the lowest of those over part of the gap. It needn't be the stable one at a given Fermi level.", "definition": "The highest point of the lowest path that was found on which the guest can travel without end in at least one direction, counted from the defect's lowest form (a form is a relaxed local minimum), at a fixed charge and spin. As for diffusion in equilibrium, the path needn't pass through that form, though a guest that starts there has to get out of it first. The guest may take a host atom's site while that atom stays beside it (within 3.3 Å for the lowest form, unless the path has a lower one, and about 4.7 Å on the way, or 0.3 Å more in the larger cell). It leaves out the energy to form the defect, and any trapping at others.", "method": "Plane-wave PAW DFT in our DFT code, on the host's r²SCAN lattice, with the supercell fixed and all atoms free. Forms were relaxed from many starts and joined by climbing-image elastic bands, in r²SCAN at 420 eV, in 64 sites with 2×2×2 k-points. The search then went on from its low forms and hops in 128 sites with one mean-value k-point. In all it took 170 relaxations and 96 bands in r²SCAN. r²SCAN's barrier is from single points on the deciding structures, at 520 eV with 2×2×2 k-points. HSE06's adds to each of those the change from r²SCAN to HSE06 in the 64-site cell, where both relaxed the forms and the bands. HSE06 had no search of its own. The barrier has no spin polarisation. Single points at 420 eV, with the searches' k-points, then tested the lowest form and the highest saddle against r²SCAN's triplet and, if that lay under 2.5 eV above, against a start with opposite spins. Warnings about magnetism can come from those. A charged cell has a uniform background, and no correction, which would nearly cancel in a barrier. There is no zero-point, thermal, spin–orbit or added dispersion term.", "known_errors": "Against measured barriers of interstitials, r²SCAN missed 13 in covalent semiconductors, mostly silicon, by 0.11 eV on average (at worst 0.75 too low); 5 of H, Li and He in TiO₂, SnO₂ and In₂O₃ by 0.42 eV on average (at worst 1.15 too low); and 10 loosely measured ones, most in nitrides, by 0.43 eV on average (at worst 1.15 too low). HSE06 did about as well. None was of a halogen or in HfO₂, ZrO₂ or Al₂O₃, and a measured barrier can include trapping or be along a harder direction. The search can miss a lower form or path. A second one, with other random starts and twice the effort, moved 3 of 97 barriers by over 0.1 eV. VASP, on the same structures, came within 0.02 eV of 18 r²SCAN barriers of closed-shell defects in hosts with a gap, on average, and 0.11 at worst.", "migration_barrier_eV": {"r2SCAN": 0.79, "HSE06": 0.86}, "r2SCAN_barrier_is_for_travel": "in all three dimensions", "directions": {"about": "These are r²SCAN's as relaxed, and those by extent count from form A. Directions and planes are in the conventional cell, and stand for their equivalents, which together may span more dimensions than one path does. All but the lowest had a lighter search, and so are upper bounds.", "r2SCAN_barriers_by_extent_of_travel_eV": {"in all three dimensions": 0.83}}, "path": {"about": "Structures and energies here are r²SCAN's as relaxed, before the final single points, and energies count from form A. A letter stands for all of a form's copies by symmetry, and a hop may be taken either way. Up to five of the lowest forms are listed, with those on the path. Other atoms than those named may lie well off their sites. A hop's end can differ from its form's energy, since with few k-points the copies do, and since nearly alike structures count as one form.", "forms": {"A": {"r2SCAN_energy_eV": 0.0, "is": "P between the sites. Nearest to the guest are 1 Zn at 2.25 Å and 2 Te at 2.53 to 2.55 Å."}, "B": {"r2SCAN_energy_eV": 0.51, "is": "P 0.5 Å from a site of Te, with a displaced Te atom 2.5 Å from it. Nearest to the guest are 3 Zn at 2.36 to 2.41 Å and 1 Te at 2.48 Å."}, "C": {"r2SCAN_energy_eV": 0.54, "is": "P between the sites. Nearest to the guest are 3 Zn at 2.63 to 2.70 Å and 3 Te at 2.65 to 2.71 Å."}, "D": {"r2SCAN_energy_eV": 0.55, "is": "P between the sites, with a displaced Te atom 2.3 Å from it. Nearest to the guest are 2 Zn at 2.32 to 2.35 Å and 1 Te at 2.34 Å."}, "E": {"r2SCAN_energy_eV": 0.59, "is": "P 0.8 Å from a site of Zn, with a displaced Zn atom 2.3 Å from it. Nearest to the guest are 1 Zn at 2.32 Å and 3 Te at 2.70 to 2.74 Å."}}, "hops": [{"hop": 1, "between": ["A", "A"], "largest_moves": "P by 2.0 Å", "r2SCAN_energies_along_it_eV": [0.02, 0.11, 0.49, 0.64, 0.83, 0.71, 0.52, 0.34, 0.11, 0.06], "is_the_highest": true}, {"hop": 2, "between": ["A", "A"], "largest_moves": "P by 1.7 Å", "r2SCAN_energies_along_it_eV": [0.05, 0.1, 0.35, 0.47, 0.47, 0.17, 0.02]}, {"hop": 3, "between": ["A", "A"], "largest_moves": "Zn by 1.4 Å and P by 0.7 Å", "r2SCAN_energies_along_it_eV": [0.05, 0.16, 0.46, 0.31, 0.11, 0.04]}], "a_sequence_of_hops_that_repeats": [1, 2, 3], "at_the_highest_saddle": "Nearest to the guest are 1 Zn at 2.31 Å and 1 Te at 2.38 Å."}, "other_spins_with_energies_over_this_lowest_form": [{"unpaired_electrons": 2, "lowest_form_eV": {"r2SCAN": 0.39, "HSE06": 0.55}, "top_of_its_path_eV": {"r2SCAN": 0.74, "HSE06": 0.85}}], "r2SCAN_as_relaxed_by_sites_in_the_supercell_eV": {"64": 0.77, "128": 0.82, "64, for the larger cell's form and saddle": 0.77}, "structures": {"about": "The cells are the host's r²SCAN ones. The atoms are those within 4.5 Å of the guest, in Å from it, as r²SCAN relaxed them. The saddle needn't lie beside the lowest form.", "space_group": "F-43m (216)", "conventional_cell_ang": [[6.114, 0.0, 0.0], [0.0, 6.114, 0.0], [0.0, 0.0, 6.114]], "supercell_ang": [[0.0, 12.227, 12.227], [12.227, 0.0, 12.227], [12.227, 12.227, 0.0]], "lowest_form": ["P 0.00 0.00 0.00", "Zn 0.65 -0.58 2.08", "Te -0.82 -2.29 -0.71", "Te 2.31 0.88 -0.64", "Zn -2.42 -0.63 -2.09", "Zn 0.71 2.49 -2.07", "Zn -2.26 2.35 1.18", "Te -0.97 1.09 3.16", "Te -0.81 0.89 -3.53", "Te -3.80 0.84 -0.37", "Te -0.77 3.89 -0.37", "Te 2.34 -2.26 2.86", "Zn 0.89 -3.82 -2.06", "Zn 3.87 -0.79 -2.03", "Zn -2.28 -3.68 1.18"], "highest_saddle": ["P 0.00 0.00 0.00", "Zn 0.64 0.70 2.11", "Te -1.78 -1.57 0.17", "Zn 0.61 -2.59 -1.14", "Zn -2.76 0.74 -1.18", "Te 2.20 2.32 0.60", "Te 2.10 -0.90 -2.49", "Te -0.99 2.18 -2.47", "Zn 3.62 0.68 -0.92", "Zn 0.57 3.73 -0.92", "Zn 0.51 0.60 -4.01", "Te 2.03 -0.91 3.62", "Te -1.01 2.11 3.60", "Te 2.01 -3.97 0.59", "Zn -2.77 -2.64 2.37"]}, "warnings_in_any_run_including_those_set_aside": {"cutoff_below_recommended": "The cutoff of 420 eV is below the recommended 500 eV.", "neb_end_point": "The last end point has a residual force of 0.0613 eV/Å, so the barrier from this end point is underestimated.", "lost_moment": "An atom or the cell lost its initial magnetic moment.", "barrier_in_doubt": "The path is highest at an end point, so it has no barrier, to the accuracy of force_tolerance.", "changed_spin": "The magnetic moment of an atom or the cell changed by 0.1 Bohr magnetons between two SCF runs.", "neb_electronic_states": "The barrier may be based on energies from two different electronic states."}, "run_times": ["a first look at one charge, with several r²SCAN relaxations side by side, in our DFT code (65 atoms): 1,767 s on 16 vCPUs (AMD EPYC).", "a stretch of the search, which is many r²SCAN relaxations and elastic bands, in our DFT code, 9 runs (65 to 129 atoms): 1,255 to 7,296 s each on 16 vCPUs (AMD EPYC).", "r²SCAN single point, in our DFT code, 6 runs (65 atoms): 42 to 107 s each on 16 vCPUs (AMD EPYC).", "a stretch of the search, which is many r²SCAN relaxations and elastic bands, in our DFT code, 5 runs (65 to 129 atoms): 4,901 to 6,925 s each on 32 vCPUs (AMD EPYC).", "r²SCAN single point, at the higher cutoff and on the finer mesh, in our DFT code, 8 runs (129 atoms): 213 to 488 s each on 16 vCPUs (AMD EPYC).", "relaxations in r²SCAN and then in HSE06, in our DFT code, 2 runs (65 atoms): 478 to 1,073 s each on 16 vCPUs (AMD EPYC).", "elastic bands in r²SCAN and then in HSE06, with their ends' relaxations, in our DFT code, 7 runs (65 atoms): 1,047 to 5,052 s each on 32 vCPUs (AMD EPYC, Intel Xeon).", "HSE06 single point, in our DFT code, 2 runs (65 atoms): 344 to 1,035 s each on 16 vCPUs (AMD EPYC).", "r²SCAN single points that test a closed shell against spin-polarised states, in our DFT code (129 atoms): 585 s on 16 vCPUs (AMD EPYC).", "r²SCAN and HSE06 single points that test a closed shell against spin-polarised states, in our DFT code, 2 runs (65 atoms): 2,302 to 2,385 s each on 16 vCPUs (AMD EPYC).", "r²SCAN and HSE06 single points that test a closed shell against spin-polarised states, in our DFT code, 2 runs (65 atoms): 1,772 to 2,001 s each on 32 vCPUs (AMD EPYC, Intel Xeon)."]}